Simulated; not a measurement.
{"formula": "HgAs2", "space_group": "P-3m1", "property": "Bader charges", "method": {"name": "r²SCAN+rVV10, with Bader's analysis of the density", "program": "our DFT code", "known_error": "In our tests on over 100 crystals, our DFT code's and VASP's mean charges of an element differed by 0.01 e in the median, and by about 0.3 e at most, in perchlorates, where our DFT code's match a calculation with all the electrons."}, "notes": ["A Bader charge is not an oxidation state: in a salt it's usually smaller, and in an alloy it also counts how the atoms share the space.", "Our own script averages the atoms' charges, and gives any maximum of the density on a bond between two like atoms of a non-metal or metalloid to those atoms.", "The values leave out spin–orbit coupling.", "The remaining notes are on the crystal's structure and ground state.", "With spin–orbit coupling a gap in r²SCAN+rVV10 is usually too narrow, so it needn't be nearer the real one than the gap without."], "caution": "The crystal's structure or ground state is in some doubt; see the notes after the results.", "structure": {"cell": {"a": 3.551, "c": 7.384}, "sites": [["Hg", "1a", 0, 0, 0], ["As", "2d", "1/3", "2/3", 0.4067]], "relaxed_in": "r²SCAN+rVV10", "starting_structure": "a calculated one from the Alexandria database"}, "values": {"mean_charges_e": {"Hg": 0.0, "As": 0.0}, "mean_basin_volumes_Å3": {"Hg": 33.0, "As": 23.8}}, "ground_state": {"method": "r²SCAN+rVV10", "program": "our DFT code", "energy_above_hull_meV_per_atom": 38, "magnetic_order": "none"}, "notes_on_the_results": {"notes": ["The remaining notes are on the crystal's structure and ground state.", "In r²SCAN+rVV10, a gap as narrow as this crystal's is often half the real one, or less."]}, "run_times": {"this_property": ["Our DFT code, r²SCAN+rVV10 single point with Bader charges (3 atoms, 540 k-points): 6 s on 4 vCPUs (AMD EPYC)."]}}